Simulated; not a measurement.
{"formula": "La2Si2O7", "space_group": "P1", "property": "point defect", "of": {"defect": "Mg on La's site", "site": ["La", "1a", 0.0624, 0.5271, 0.481]}, "method": {"name": "DD-RSH-CAM supercell at one k-point, with the atoms held where r²SCAN left them after a search in PBEsol, and corrected for its size", "program": "VASP 6.6.1, with our DFT code for the band gap and the permittivities, and pydefect 0.10.1 for the correction", "known_error": "Four deep acceptors' levels were 0.4 to 1.2 eV deeper than measured."}, "notes": ["This Mg has no valence electron left to give once the defect's charge is −1, so at +1 the further holes are on the host's atoms. Only the nearest neighbours are listed, so longer bonds may be left out.", "In our tests on nine oxides of Zn, Cd or main-group metals, DD-RSH-CAM's gap was always wider than the measured one, by 0.7 eV on average. So this gap may be too wide, and levels may lie nearer one edge or both than is given.", "The remaining notes are on the crystal's structure and ground state.", "The gap in r²SCAN is typically 20 to 30% too narrow, by our tests."], "caution": "Some of these results are doubtful; see the notes after them.", "values": {"host_band_gap_eV": 7.87, "stable_charges": [1, -1], "further_charges_may_be_stable": true, "transition_levels": [{"charges": "+1/-1", "above_valence_band_eV": 1.87, "below_conduction_band_eV": 5.99}]}, "structure": {"cell": {"a": 6.768, "b": 6.952, "c": 6.988, "alpha": 63.68, "beta": 88.03, "gamma": 88.82}, "sites": [["La", "1a", 0, 0, 0], ["La", "1a", 0.0624, 0.5271, 0.481], ["La", "1a", 0.3081, 0.003, 0.4921], ["La", "1a", 0.5745, 0.4412, 0.8538], ["Si", "1a", 0.1111, 0.4818, 0.9661], ["Si", "1a", 0.4614, 0.8725, 0.0539], ["Si", "1a", 0.5766, 0.4371, 0.3561], ["Si", "1a", 0.8082, 0.0183, 0.497], ["O", "1a", 0.0267, 0.6077, 0.0987], ["O", "1a", 0.2397, 0.6227, 0.7421], ["O", "1a", 0.2565, 0.2794, 0.0967], ["O", "1a", 0.3138, 0.9631, 0.857], ["O", "1a", 0.3205, 0.8202, 0.2652], ["O", "1a", 0.3667, 0.3552, 0.4779], ["O", "1a", 0.5556, 0.6257, 0.107], ["O", "1a", 0.6385, 0.0407, 0.01], ["O", "1a", 0.6437, 0.8488, 0.6441], ["O", "1a", 0.6755, 0.2317, 0.3233], ["O", "1a", 0.7085, 0.5079, 0.4982], ["O", "1a", 0.9316, 0.3906, 0.874], ["O", "1a", 0.9541, 0.9165, 0.3747], ["O", "1a", 0.9636, 0.1155, 0.6073]], "relaxed_in": "r²SCAN", "starting_structure": "a guess, made by putting other elements into another crystal's structure, and relaxing or resizing it with learned potentials"}, "ground_state": {"method": "r²SCAN", "program": "our DFT code", "energy_above_hull_meV_per_atom": 18, "magnetic_order": "none"}, "notes_on_the_results": {"notes": ["Charges from +1 to −1 were calculated, in a supercell of 66 atoms whose images lie 9.6 Å apart. There, at one mean-value k-point, away from Γ, VASP relaxed eleven defect structures with PBEsol, and then, with r²SCAN, the best at each charge that the defect held. A relaxation stops, often at its first step in the second functional, once it is predicted to gain under 4 meV more in the first or 8 meV in the second, and that gain is counted. One that runs out of steps may have up to 50 meV left. The size correction (after Kumagai and Oba) uses a static permittivity of 11.5 to 14.9 by axis. Of three sites it is on the one that is lowest at a charge of −1, by 0.33 and 0.50 eV in PBEsol. Its other charges were started only there, and on another site its levels may differ. Of the four sites that La has, only three were calculated.", "VASP then ran DD-RSH-CAM on three of the defect's structures and on the perfect cell, with the atoms held. Those are the states that were stable in r²SCAN or might become so, and the hybrid hasn't tested any other charge. The valence-band top is the perfect cell's highest level, moved by r²SCAN's step from its k-point to the true top, and the gap of 7.9 eV is DD-RSH-CAM's by our DFT code. DD-RSH-CAM's share of exact exchange falls from 100% at short range to 29% at long range, which is the inverse of the crystal's electronic permittivity, and is half way between at 0.3 Å.", "As the Fermi level rises through the gap, the defect's charge goes from +1 to −1. (+1/−1) lies 1.87 eV above the valence-band top and 5.99 eV below the conduction-band bottom. It takes more than one electron at once, but there the charge 0 lies 0.02 eV higher, so near that a negative U isn't shown.", "Counting from the valence-band top, the study from r²SCAN's energies, in HSE06's gap of 6.2 eV, has (0/−1) at 1.17 eV. That puts (0/−1) 4.99 eV below HSE06's conduction-band bottom. That study's energy at a charge of 0 isn't plain r²SCAN's, whose self-interaction tends to spread a carrier. The trapped hole's energy is taken from its orbital, as calculated in the same structure without that carrier.", "At a charge of −1, it has 6 O at 2.04 to 2.52 Å, where La had 8 O at 2.36 to 2.69 Å (of which 2 O are now 3.30 to 3.38 Å away), and lies 0.4 Å off the site. At a charge of +1, it has 4 O at 1.93 to 2.13 Å, where La had 8 O at 2.36 to 2.69 Å (of which 4 O are now 2.69 to 3.34 Å away), and lies 0.8 Å off the site, and one O atom has moved 1.0 Å off its site, and two O have formed a bond of 1.51 Å.", "At a charge of +1, DD-RSH-CAM leaves a force of 1.4 eV/Å, net of any in the perfect cell, on an atom, so that state might gain up to some tenths of an eV by relaxing. With self-interaction taken out, the study in r²SCAN traps a hole 1.17 eV from the valence-band top, at a charge of 0. Methods can differ by half an eV or more on such a carrier, even on one structure.", "Much of the conduction-band bottom lies on La, whose 4f levels r²SCAN misplaces, so the defect's levels are less sure than usual.", "No starting structure put a second hole into the first one's distortion, so a state with two may lie lower than any here, which would deepen its level or add one.", "The remaining notes are on the crystal's structure and ground state.", "The crystal lies 18 meV per atom above another structure of this formula, in space group P4_1."]}, "run_times": {"this_property": ["Our DFT code, r²SCAN DFPT permittivity and Born charges with their ground state (22 atoms, 36 k-points, further k-points of its own for the field's response): 20 s on 16 vCPUs (AMD EPYC).", "Our DFT code, RPA@r²SCAN dielectric matrix at one q-point with its ground state (22 atoms, 4 k-points, 1,229 empty bands, 150 eV screening cutoff): 1.7 min on 16 vCPUs (Intel Xeon).", "Our DFT code, DD-RSH-CAM single point (22 atoms, 3×3×3 k-mesh): 2.9 min on 16 vCPUs (Intel Xeon).", "Our DFT code, DD-RSH-CAM's screened stand-in single point with band energies (22 atoms, 3×3×3 k-mesh, bands at 2 k-points): 5.8 min on 16 vCPUs (Intel Xeon).", "Our DFT code, r²SCAN single point (22 atoms, 36 k-points): 34 s on 4 vCPUs (Intel Xeon).", "Our DFT code, HSE06 single point with band energies (22 atoms, 3×3×3 k-mesh, bands at 2 k-points): 97 s on 16 vCPUs (AMD EPYC).", "Our DFT code, r²SCAN single point with band energies (22 atoms, 72 k-points, bands at 4 k-points): 18 s on 16 vCPUs (Intel Xeon).", "Our DFT code, r²SCAN DFPT Γ-point phonons, permittivity and Born charges with their ground state (22 atoms, 36 k-points, further k-points of its own for the field's response): 75 s on 16 vCPUs (AMD EPYC).", "pydefect, finite-size charge corrections, 20 runs: 2 to 3 s each on 4 vCPUs, summing to 48 s.", "Its runs, timed or not, include those on the perfect crystal, and the semilocal search for the defect's structures."]}}